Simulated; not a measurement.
{"formula": "Y2IrPtGa4", "space_group": "Amm2", "property": "optical response and colour of a metal", "method": {"name": "r²SCAN", "program": "dft", "known_error": "In our tests on 21 metals, its reflectance near 633 nm missed the measured one by 4 percentage points in the median, but by 19 to 28 in copper, TiN and AuAl₂, and in an earlier test by 38 in VN."}, "notes": ["The spectrum is that of independent particles, without local fields or spin–orbit coupling. The free electrons' damping isn't calculated, but taken as 0.1 eV. The transitions between bands are smeared by 0.1 eV, and their lifetimes, which would smooth peaks and dips, are left out.", "A reflectance is a flat surface's at normal incidence, and the colour is that of its mirror reflection in daylight. They and ε are means over polarisations. The film is free-standing and has that mean ε, and the sunlight is AM1.5G. The sphere is far smaller than the wavelength, and a value for a range is a mean over photon energy.", "The lowest plasmon is taken as the first energy at which ε₁ rises through zero with an ε₂ under 2, or under 5 if that zero is sharp. The strongest peak of energy loss can lie far higher. Over 8 eV ε₁ often grazes zero, so the plasmon can be many eV wide, and another zero could have counted. Its energy hasn't been tested against measurement."], "values": {"unscreened_plasma_energy_of_free_electrons_eV": 4.36, "least_unscreened_plasma_energy_over_polarisations_eV": 3.74, "polarisation_of_plasmon_and_onset": "along b", "lowest_plasmon_eV": 14.56, "interband_onset_eV": null, "reflectance_percent": {"450 nm": 45, "550 nm": 53, "633 nm": 55, "650 nm": 54}, "permittivity_at_633_nm": {"ε1": 0.54, "ε2": 22}, "interband_ε2": {"0.5 eV": 41, "0.75 eV": 26, "1 eV": 19, "1.25 eV": 19, "1.5 eV": 18, "2 eV": 21, "3 eV": 14, "5 eV": 10}, "colour_CIELAB": {"L*": 78, "a*": 0, "b*": 8, "C*": 8}, "sunlight_absorbed_by_an_opaque_piece_percent": 45, "daylight_through_a_10_nm_film_percent": 26, "width_of_hyperbolic_range_eV": 0.0, "absorption_of_a_small_sphere_in_water_um2_per_um3": {"400 to 700 nm": 17, "700 to 1350 nm": 5.9}, "mean_interband_ε2_from_800_to_2500_nm": 23}, "structure": {"cell": {"a": 6.687, "b": 4.311, "c": 10.162}, "sites": [["Y", "2a", 0, 0, 0], ["Y", "2b", 0.5, 0, 0.1646], ["Ir", "2a", 0, 0, 0.2873], ["Pt", "2b", 0.5, 0, 0.8768], ["Ga", "4c", 0.1946, 0, 0.7164], ["Ga", "4c", 0.3028, 0, 0.4469]], "relaxed_in": "r²SCAN", "starting_structure": "a calculated one from the Open Quantum Materials Database"}, "ground_state": {"method": "r²SCAN", "program": "dft", "energy_above_hull_meV_per_atom": 14, "magnetic_order": "none"}, "notes_on_the_results": {"notes": ["The free electrons' plasma energy is 4.36 eV (3.7 along a, 5.1 along b and 4.1 along c). The plasmon is given for light polarised along b, where the crystal conducts best. That polarisation's ε₁ first rises through zero at 1.85 eV, but with an ε₂ of 15 that is too damped to count as a plasmon. The lowest zero that is sharp, or has little loss, is the plasmon at 14.56 eV.", "Up to 8 eV, the mean ε₂ of the transitions between bands has a local peak of 23 at 1.8 eV. For light polarised along b, the ε₂ of the transitions between bands is already over 1 at 0.3 eV, the lowest energy that is looked at, so no onset is given. A clear window, in which it stays under 1 just above the plasmon, is looked for only where the plasmon lies under 5 eV.", "At 633 nm, by axis, ε is −0.95 + 27i along a, −1.4 + 17i along b and 4.0 + 21i along c. Depending on the polarisation, it reflects 59% along a, 53% along b and 52% along c, a contrast of 7 points.", "The absorption of a small sphere of it in water has no strong, clear peak between 0.5 and 5 eV, but rises to 48 μm² per μm³ by 5 eV. The sphere's plasmon needs ε₁ near −3.5 and a small ε₂.", "From 1.86 eV to 5.20 eV, ε₁ is negative for one polarisation and positive for another, and that is the widest of several such stretches. But to count as hyperbolic it has to be larger in size than ε₂ in both, and no such range is 0.05 eV wide. Within that stretch it comes nearest at 4.08 eV, where ε is −0.57 + 9.7i along a, 4.4 + 8.2i along b and −3.6 + 8.8i along c."]}, "run_times": {"this_property": ["r²SCAN single point with independent-particle optics (8 atoms, 480 k-points, 240-point k-mesh for the optics, 120 bands, k·p interpolation between the k-points): 1.8 min on 4 vCPUs (AMD EPYC)."]}}